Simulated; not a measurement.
{"formula": "Sc2Zn2Ga", "space_group": "Cmmm", "property": "electric field gradients and quadrupole couplings", "method": {"name": "r²SCAN", "program": "dft", "known_error": "In our tests on 74 crystals, 83 quadrupole couplings of various elements lay typically 10% from the measured ones, and within 25% four times in five, though small ones can be far off."}, "notes": ["The gradients are for atoms at rest. Vzz is the tensor's principal value of largest size. A coupling is the size of eQVzz/h, for the isotope's tabulated quadrupole moment Q (Stone, IAEA, INDC(NDS)-0833, 2021)."], "caution": "Some of these results are doubtful; see the notes after them.", "structure": {"cell": {"a": 4.215, "b": 13.226, "c": 3.171}, "sites": [["Sc", "4i", 0, 0.115, 0], ["Zn", "4j", 0, 0.2987, 0.5], ["Ga", "2c", 0.5, 0, 0.5]], "relaxed_in": "r²SCAN", "starting_structure": "a guess, made by putting other elements into a known structure and scaling its cell"}, "values": {"sites": {"Sc": {"Vzz_1e21_V_per_m2": -1.27, "asymmetry": 0.28, "isotope": "45Sc", "quadrupole_coupling_size_MHz": 6.76, "highest_NQR_line_MHz": 1.44}, "Zn": {"Vzz_1e21_V_per_m2": 5.94, "asymmetry": 0.65, "isotope": "67Zn", "quadrupole_coupling_size_MHz": 17.5, "highest_NQR_line_MHz": 4.91}, "Ga": {"Vzz_1e21_V_per_m2": 6.15, "asymmetry": 0.98, "isotope": "69Ga", "quadrupole_coupling_size_MHz": 25.4, "highest_NQR_line_MHz": 14.6}}}, "ground_state": {"method": "r²SCAN", "program": "dft", "energy_above_hull_meV_per_atom": 65, "magnetic_order": "none"}, "notes_on_the_results": {"notes": ["By Löwdin's projections, Ga's p orbital along the axis of Vzz holds 0.80 electrons, and the two across it 1.07 each on average. These counts move charge from anions to cations, so they compare only between sites with like neighbours, and to about 0.03 electron. In our tests such counts followed large changes of a gradient, but not always those of about 10%.", "At Sc and Zn, a coarser mesh of k-points may change the gradient by up to a quarter, or by 0.04 × 10²¹ V/m² where it is small.", "Where the asymmetry is near 1, Vzz's sign and axis say little."]}, "run_times": {"this_property": ["r²SCAN single point with electric field gradients (5 atoms, 4,480 k-points): 12 s on 16 vCPUs (AMD EPYC).", "r²SCAN single point with electric field gradients (5 atoms, 2,100 k-points): 33 s on 4 vCPUs (AMD EPYC).", "r²SCAN single point (5 atoms, 960 k-points): 19 s on 4 vCPUs (AMD EPYC).", "Together these used 6.7 vCPU-minutes."]}}